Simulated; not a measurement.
{"series": "O atoms through sheets with two chalcogen vacancies, one in each face and as close as they can be", "what_changes": "the sheet", "about": "These values are gathered from the members' own records, and the series may have further members that aren't given here. A pair of members is compared in the methods that have both. The methods disagree on it if two put it in opposite orders, each by more than any stated margin, and it's otherwise too close to tell if one is within that margin. Signs are counted likewise. A percentage is null where the mean size is within the margin. Agreement between methods doesn't show that they're right.", "quantities": [{"quantity": "the barrier for one neutral atom to pass through, from where it lands on the upper face (0 where it falls into the opening; a low one can hide a deep trap, as it leaves out the energy to get away), in eV", "methods_and_checks": ["Plane-wave PAW DFT in VASP 6.6.1, on a neutral, free-standing sheet. r²SCAN+rVV10 (in TaS₂ and NbS₂, rev-vdW-DF2) relaxed the minima and paths, which the learned potential PET-MAD-S 1.6 proposed, and the other functionals are single points at its structures. Energies are static, with no zero-point terms. This kind missed its only measured barrier: r²SCAN+rVV10 gives 4.2 eV for H through flat graphene, four times the 1.0 eV that one lab infers for it (Sun et al., arXiv:1912.09220), perhaps of another process. H's binding to graphene is within 3% of a value inferred from its lifetime on graphite, and Si's bond in graphene's vacancy within 4% of its imaged length. Six of seven observed sites or moments are right. The exception is H on h-BN, which is seen on B in a thin film, and here rests unbonded. Nothing is checked for the chalcogenides, or for a barrier at a defect. The search can miss a lower path or minimum. Two random cases that were searched again, harder and from another seed, gave the same within 1 meV, which is too few to say how often. The cell's size is still untested for atoms. The other functionals are at the main one's lattice constant, so part of their spread is strain. In graphene and h-BN, RPBE gains about 0.8 eV for each Å by which the sheet's bonds lengthen in all, which can be most of a low barrier, and rev-vdW-DF2 a third of that. "], "members": [{"member": "monolayer 1H-MoS₂", "note": "In r²SCAN+rVV10 the top lies 5.9 eV under the free atom, so the barrier and any rate are only those of moving between two bound sites, and not of getting free. In r²SCAN+rVV10 the cell's moment is 0 μB at the upper landing and 2 at the top, so the barrier assumes that the spin changes freely on the way. In r²SCAN+rVV10 the opening holds the atom 3.7 eV more tightly than the perfect sheet's face does, so getting away costs more than passing.", "r²SCAN+rVV10": 1.21, "HSE06+D3(BJ)": 0.98, "rev-vdW-DF2": 1.37, "RPBE+D3(0)": 1.37}, {"member": "monolayer 1H-WSe₂", "note": "In r²SCAN+rVV10 the top lies 5.5 eV under the free atom, so the barrier and any rate are only those of moving between two bound sites, and not of getting free. In r²SCAN+rVV10 the cell's moment is 0 μB at the upper landing and 2 at the top, so the barrier assumes that the spin changes freely on the way. In r²SCAN+rVV10 the opening holds the atom 4.7 eV more tightly than the perfect sheet's face does, so getting away costs more than passing.", "r²SCAN+rVV10": 1.57, "HSE06+D3(BJ)": 1.48, "rev-vdW-DF2": 1.74, "RPBE+D3(0)": 1.78}], "agreement": {"margin": 0.1, "all methods": {"on_each_member's_sign": {"agree": 2, "disagree": 0}, "on_each_pair's_order": {"agree": 1, "disagree": 0}}, "HSE06+D3(BJ) against r²SCAN+rVV10": {"on_each_member's_sign": {"agree": 2, "disagree": 0}, "on_each_pair's_order": {"agree": 1, "disagree": 0}, "mean_difference": -0.16, "mean_absolute_difference_as_percent_of_the_mean_size": 11.5, "mean_absolute_difference_in_changes_between_members_as_percent_of_their_mean_size": 38.9}, "rev-vdW-DF2 against r²SCAN+rVV10": {"on_each_member's_sign": {"agree": 2, "disagree": 0}, "on_each_pair's_order": {"agree": 1, "disagree": 0}, "mean_difference": 0.165, "mean_absolute_difference_as_percent_of_the_mean_size": 11.9, "mean_absolute_difference_in_changes_between_members_as_percent_of_their_mean_size": 2.8}, "RPBE+D3(0) against r²SCAN+rVV10": {"on_each_member's_sign": {"agree": 2, "disagree": 0}, "on_each_pair's_order": {"agree": 1, "disagree": 0}, "mean_difference": 0.185, "mean_absolute_difference_as_percent_of_the_mean_size": 13.3, "mean_absolute_difference_in_changes_between_members_as_percent_of_their_mean_size": 13.9}}}, {"quantity": "the atom's binding energy in the deepest minimum that was found at the opening with the sheet's atoms in their places, from the free atom (positive where it binds), in eV", "methods_and_checks": ["Plane-wave PAW DFT in VASP 6.6.1, on a neutral, free-standing sheet. r²SCAN+rVV10 (in TaS₂ and NbS₂, rev-vdW-DF2) relaxed the minima and paths, which the learned potential PET-MAD-S 1.6 proposed, and the other functionals are single points at its structures. Energies are static, with no zero-point terms. This kind missed its only measured barrier: r²SCAN+rVV10 gives 4.2 eV for H through flat graphene, four times the 1.0 eV that one lab infers for it (Sun et al., arXiv:1912.09220), perhaps of another process. H's binding to graphene is within 3% of a value inferred from its lifetime on graphite, and Si's bond in graphene's vacancy within 4% of its imaged length. Six of seven observed sites or moments are right. The exception is H on h-BN, which is seen on B in a thin film, and here rests unbonded. Nothing is checked for the chalcogenides, or for a barrier at a defect. The search can miss a lower path or minimum. Two random cases that were searched again, harder and from another seed, gave the same within 1 meV, which is too few to say how often. The cell's size is still untested for atoms. The other functionals are at the main one's lattice constant, so part of their spread is strain. In graphene and h-BN, RPBE gains about 0.8 eV for each Å by which the sheet's bonds lengthen in all, which can be most of a low barrier, and rev-vdW-DF2 a third of that. "], "members": [{"member": "monolayer 1H-MoS₂", "r²SCAN+rVV10": 7.1, "HSE06+D3(BJ)": 6.88, "rev-vdW-DF2": 7.31, "RPBE+D3(0)": 6.71}, {"member": "monolayer 1H-WSe₂", "r²SCAN+rVV10": 7.06, "HSE06+D3(BJ)": 6.84, "rev-vdW-DF2": 7.25, "RPBE+D3(0)": 6.66}], "agreement": {"margin": 0.1, "all methods": {"on_each_member's_sign": {"agree": 2, "disagree": 0}, "on_each_pair's_order": {"agree": 0, "disagree": 0, "too_close_to_tell": 1}}, "HSE06+D3(BJ) against r²SCAN+rVV10": {"on_each_member's_sign": {"agree": 2, "disagree": 0}, "on_each_pair's_order": {"agree": 0, "disagree": 0, "too_close_to_tell": 1}, "mean_difference": -0.22, "mean_absolute_difference_as_percent_of_the_mean_size": 3.1, "mean_absolute_difference_in_changes_between_members_as_percent_of_their_mean_size": null}, "rev-vdW-DF2 against r²SCAN+rVV10": {"on_each_member's_sign": {"agree": 2, "disagree": 0}, "on_each_pair's_order": {"agree": 0, "disagree": 0, "too_close_to_tell": 1}, "mean_difference": 0.2, "mean_absolute_difference_as_percent_of_the_mean_size": 2.8, "mean_absolute_difference_in_changes_between_members_as_percent_of_their_mean_size": null}, "RPBE+D3(0) against r²SCAN+rVV10": {"on_each_member's_sign": {"agree": 2, "disagree": 0}, "on_each_pair's_order": {"agree": 0, "disagree": 0, "too_close_to_tell": 1}, "mean_difference": -0.395, "mean_absolute_difference_as_percent_of_the_mean_size": 5.6, "mean_absolute_difference_in_changes_between_members_as_percent_of_their_mean_size": null}}}]}